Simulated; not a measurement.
{"title": "Later ligand exchange, on hydroxylated anatase TiO₂(001), with 4.7 terminal OH per nm²: first Ti(NEtMe)₄ binds at O–H and loses NEtMe as HNEtMe; and in this step the grafted group loses NEtMe as HNEtMe to another O–H", "sort": "later ligand exchange", "process": "Steps of this sort occur in a precursor's half-cycle of atomic layer deposition. These molecules and this surface are one of many combinations that were calculated for comparison, and need not be a working process.", "equation": "O–H* + O–Ti(NEtMe)₃* → (O)₂Ti(NEtMe)₂* + HNEtMe", "notation": "A star marks what is bound to the surface. The atoms before a grafted atom count the surface's hydrogens that its ligands have taken, and it may be bonded to more. NEtMe is ethylmethylamido.", "surface": "hydroxylated anatase TiO₂(001), with 4.7 terminal OH per nm², carrying the product of O–H* + Ti(NEtMe)₄ → O–Ti(NEtMe)₃* + HNEtMe. Its Ti atom is bonded to one O of the face's own", "molecules": ["Ti(NEtMe)₄, tetrakis(ethylmethylamido)titanium", "HNEtMe, ethylmethylamine"], "series": [{"series": "on several surfaces: first Ti(NEtMe)₄ binds at X–H and loses NEtMe as HNEtMe; and in this step the grafted group loses NEtMe as HNEtMe to another X–H", "what_changes": "the surface", "here": "hydroxylated anatase TiO₂(001), with 4.7 terminal OH per nm²"}, {"series": "on hydroxylated anatase TiO₂(001), with 4.7 terminal OH per nm²: first TiL₄ binds at O–H and loses L as HL; and in this step the grafted group loses L as HL to another O–H", "what_changes": "the ligand L", "here": "NEtMe"}, {"series": "on hydroxylated anatase TiO₂(001), with 4.7 terminal OH per nm²: Ti(NEtMe)₄ loses one NEtMe after another, the first as it arrives from the gas", "what_changes": "the number of ligands already lost", "here": 1}], "method": {"slab": "The slab was cut from the bulk crystal, with 4 trilayers, of which the lowest 2 are held. Split water has opened every third row of its Ti–O–Ti bridges, at places that were sought with the learned potential PET-MAD and ranked in r²SCAN+rVV10. Its back has the same ending, which is held too. The cell has r²SCAN+rVV10's own lattice constants. The spacing of the opened rows is this cell's, and the slab leaves out the real clean face's reconstruction. One OH in six gives no hydrogen bond. For this record DFT relaxed all but the 63 held atoms of the slab's 162 (Ti₃₇C₉H₃₅N₃O₇₈), in a periodic cell of 11.33 by 11.33 Å at 90° (1.28 nm²) that is 30 Å high.", "dft": "Plane-wave PAW DFT in our DFT code, with a cutoff of 540 eV (around which the plane waves fade out), a 2×2 mesh of k-points shifted from Γ by 0.5 and 0.5 of a step, Gaussian smearing of 0.01 eV and a dipole correction. Each gas is one molecule in a box, at the same cutoff. Structures were converged on r²SCAN+rVV10's own forces, to 0.03 eV/Å unless a doubt says otherwise, by our optimiser, in which a learned potential only chooses the next point. Each energy is then a single point with a search for lower electronic states, magnetic ones included. The values in HSE06-D3(BJ), rev-vdW-DF2 and RPBE are such single points on r²SCAN+rVV10's structures, and not those methods' own minima or saddles. RPBE has no dispersion term, so can put a state that dispersion binds, as it does a large adsorbed molecule, far too high.", "search": "Paths were searched with the potential PET-MAD (PET-MAD-S 1.6, learned from r²SCAN without spin), with D3(BJ) added. From 30 choices of reacting atoms it relaxed 288 poses with the bonds half made, tried to climb from 34 of them to saddles, and drove the bonds from 20 other starts, and found 36 paths, repeats included. The choices were of these sorts: at an OH bonded to one Ti, with that group's own hydrogen; at an OH bonded to one Ti, with the proton of a neighbour, an OH bonded to one Ti; at an O atom bonded to three Ti, with the proton of a neighbour, an OH bonded to one Ti; at an O atom bonded to two Ti, with the proton of a neighbour, an OH bonded to one Ti. A second learned potential made 188 further searches for saddles. The path that is given began as the second potential's proposal. 4 of the lowest paths were then tried in DFT. The record gives one that runs downhill from the gas if there is one, and otherwise the lowest, preferring those without side reactions. Each saddle has a negative curvature in DFT, and was followed down on both sides. A lower path, or another reaction altogether, may exist.", "zero_point_terms": "They are harmonic, from the vibrations of 19 atoms at and around the reacting bonds, with all the others held. Each is for r²SCAN+rVV10's own states, and needn't suit a method whose value is between others.", "warnings": "The optimiser's points go through the program's interface for dynamics, which can warn of a trajectory's energy whenever the search jumps to an unrelated structure. A real change of electronic state at a given structure shows against its single point, and is then listed as a doubt."}, "known_errors": ["This sort of step missed our check against measurements. Against 4 measured apparent activation energies, of silanes with silica's OH and of water with Al–CH₃, with zero-point terms added, r²SCAN+rVV10 was off by 0.27 eV on average (31% of their mean size), and too low in 2. On the same structures the error was 0.26 eV (30%) in HSE06-D3(BJ), 0.28 eV (33%) in rev-vdW-DF2, 0.48 eV (56%) in RPBE. Of 5 differences over 0.3 eV between those cases, r²SCAN+rVV10 had the right sign in 3, and was off by 0.45 eV (55%) on average. One reference was measured in supercritical CO₂, and one is our slope through two measured rates. No barrier of a metal precursor, or on a nitride, was checked. As a rough test of energies, one molecule's ligand exchanges in r²SCAN+rVV10 released this share of a whole cycle's measured heat, which includes the film's condensation: 72% for Al₂O₃.", "In 97 random steps of this kind, searched with one potential, a second search with twice the tries found a path more than 0.1 eV lower, or one with no barrier, in 16, where barriers averaged 0.9 eV. Three slower ones hadn't ended, and neither search can find a mechanism that wasn't among its routes.", "On our structures, mostly of non-metals, VASP's single points repeated 133 of r²SCAN+rVV10's barriers to 0.008 eV on average (1% of their mean size), and 159 reaction energies to 0.012 eV (1%). A finer k-mesh moved such values by under 0.01 eV on average (under 1%), and by 0.17 eV at most.", "Energies are electronic ones, extrapolated to no smearing, with no zero-point, thermal or entropy terms and no spin–orbit coupling. They hold for this slab and coverage, and the slab's size wasn't varied for this case."], "doubts": ["Some of these results are doubtful; see the notes after them."], "reacting_bonds": {"site_and_mechanism": "at an OH bonded to one Ti, with that group's own hydrogen", "bonds_to_form": ["H124–N153", "Ti126–O118"], "bonds_to_break": ["O118–H124"], "bonds_free_to_break_or_stay": ["Ti126–N153"]}, "outcome": "Two saddles were found on the path. The path's largest rise is from intermediate 1 to the products apart.", "values": [{"quantity": "barrier", "definition": "The energy of saddle 2 less that of intermediate 1. It's the path's largest rise from a minimum to a later saddle.", "eV": {"r²SCAN+rVV10": 0.13, "HSE06-D3(BJ)": 0.2, "rev-vdW-DF2": 0.15, "RPBE": 0.22}, "agreement": "The slab's 3 methods with dispersion span 0.07 eV, or 54% of r²SCAN+rVV10's value.", "zero_point_term_to_add_eV": {"r²SCAN+rVV10": -0.01}}, {"quantity": "reverse barrier", "definition": "The energy of saddle 1 less that of intermediate 1. It's the largest such rise on the way back from the path's end.", "eV": {"r²SCAN+rVV10": 0.32, "HSE06-D3(BJ)": 0.34, "rev-vdW-DF2": 0.29, "RPBE": 0.17}, "agreement": "The slab's 3 methods with dispersion span 0.05 eV, or 16% of r²SCAN+rVV10's value.", "zero_point_term_to_add_eV": {"r²SCAN+rVV10": -0.15}}, {"quantity": "largest rise", "definition": "Each method's own largest rise from one state to a later one, between the reactants and the products, among the states that it calculated. In r²SCAN+rVV10 it's from intermediate 1 to the products apart.", "eV": {"r²SCAN+rVV10": 0.32, "HSE06-D3(BJ)": 0.31, "rev-vdW-DF2": 0.27, "RPBE": 0.24}, "agreement": "The slab's 3 methods with dispersion span 0.05 eV, or 16% of r²SCAN+rVV10's value.", "zero_point_term_to_add_eV": {"r²SCAN+rVV10": -0.09}}, {"quantity": "reaction energy", "definition": "The energy of the products apart less that of the surface before the step. It's negative where the step releases energy. The surface after was relaxed from this path's end, and may not be in its lowest form.", "eV": {"r²SCAN+rVV10": -0.01, "HSE06-D3(BJ)": 0.01, "rev-vdW-DF2": -0.02, "RPBE": -0.82}, "agreement": "The slab's 3 methods with dispersion lie on both sides of zero, and span 0.03 eV.", "zero_point_term_to_add_eV": {"r²SCAN+rVV10": 0.0}}, {"quantity": "reaction energy before anything leaves", "definition": "The energy of the path's end less that of the surface before the step.", "eV": {"r²SCAN+rVV10": -0.28, "HSE06-D3(BJ)": -0.14, "rev-vdW-DF2": -0.19, "RPBE": 0.06}, "agreement": "The slab's 3 methods with dispersion agree on the sign, and span 0.14 eV, or 50% of r²SCAN+rVV10's value. RPBE, without dispersion, has the opposite sign to r²SCAN+rVV10.", "zero_point_term_to_add_eV": {"r²SCAN+rVV10": 0.09}}, {"quantity": "desorption energy of what leaves", "definition": "The energy of the products apart less that of the path's end. It includes the surface's relaxation afterwards, and no barrier to it was searched for.", "eV": {"r²SCAN+rVV10": 0.27, "HSE06-D3(BJ)": 0.14, "rev-vdW-DF2": 0.17, "RPBE": -0.88}, "agreement": "The slab's 3 methods with dispersion agree on the sign, and span 0.13 eV, or 48% of r²SCAN+rVV10's value. RPBE, without dispersion, has the opposite sign to r²SCAN+rVV10.", "zero_point_term_to_add_eV": {"r²SCAN+rVV10": -0.09}}], "rate_constants": {"about": "log₁₀ of rates in s⁻¹ over one saddle at one site, by harmonic transition-state theory. Each takes its method's energies, and r²SCAN+rVV10's quantum vibrations of the atoms that the zero-point terms cover, with those under 50 cm⁻¹ raised to that. The spread is that of the methods with dispersion. It isn't the whole error, since tunnelling, other paths, anharmonic motion and the other atoms' entropy are left out. None is given where a barrier is too low for the theory, or from a molecule that the method binds by under 3kT. They haven't been checked against measurements, and aren't rates of growth or etching.", "tables": [{"of": "Backwards from intermediate 1 over saddle 1. The molecule can desorb instead, so this doesn't rank gases by how readily they react.", "rates": [{"celsius": 100, "log10_per_second": {"r²SCAN+rVV10": 10.2, "HSE06-D3(BJ)": 9.8, "rev-vdW-DF2": 10.5, "RPBE": null}, "spread_in_decades": 0.7}, {"celsius": 200, "log10_per_second": {"r²SCAN+rVV10": 10.7, "HSE06-D3(BJ)": 10.4, "rev-vdW-DF2": 10.9, "RPBE": null}, "spread_in_decades": 0.5}, {"celsius": 300, "log10_per_second": {"r²SCAN+rVV10": 11.0, "HSE06-D3(BJ)": 10.8, "rev-vdW-DF2": 11.2, "RPBE": null}, "spread_in_decades": 0.4}, {"celsius": 400, "log10_per_second": {"r²SCAN+rVV10": 11.3, "HSE06-D3(BJ)": 11.1, "rev-vdW-DF2": 11.5, "RPBE": null}, "spread_in_decades": 0.4}]}]}, "states": {"about": "All of these are r²SCAN+rVV10's, unless a key names another method. An atom's number is its place in the cell, and a bonded neighbour is any atom within about 1.3 times the sum of the covalent radii, which at a saddle can be a mere contact. Energies count from the surface before the step, with any arriving gas far away. An imaginary wavenumber is from DFT's curvature along a direction that the optimiser's model gave, so its size is a lower limit. A slab's gap and edges are those of the whole thin slab at its k-points, surface states and underside included, so they aren't the material's own. Those points omit Γ, so they can overstate even the slab's gap, and serve only to compare states. Where a molecule has no bound empty level, its LUMO is a state of its box. The dipole is the whole cell's, and is positive where its positive end is on top.", "in_order": [{"state": "the surface before the step", "is": "a minimum", "energy_eV": 0.0, "lengths_Å": {"H124–N153": 5.34, "Ti126–O118": 4.71, "O118–H124": 0.98, "Ti126–N153": 1.88}, "bonded_neighbours_Å": {"O118": "H124 0.98, Ti104 1.85", "H124": "O118 0.98", "Ti126": "N141 1.88, N153 1.88, N129 1.88, O122 1.97", "N153": "C154 1.44, C152 1.46, Ti126 1.88"}, "bader_charges_e": {"O118": -1.19, "H124": 0.62, "Ti126": 2.07, "N153": -1.2}, "gap_eV": {"r²SCAN+rVV10": 1.07, "HSE06-D3(BJ)": 2.0}, "band_edges_from_the_vacuum_eV": {"r²SCAN+rVV10": {"highest_filled": -5.34, "lowest_empty": -4.27}, "HSE06-D3(BJ)": {"highest_filled": -5.96, "lowest_empty": -3.96}}, "dipole_e_Å": 0.45}, {"state": "the path's start", "is": "a minimum", "energy_eV": -0.04, "lengths_Å": {"H124–N153": 1.76, "Ti126–O118": 3.7, "O118–H124": 1.01, "Ti126–N153": 1.94}, "bonded_neighbours_Å": {"O118": "H124 1.01, Ti104 1.82", "H124": "O118 1.01", "Ti126": "N141 1.87, N129 1.87, N153 1.94, O122 1.92", "N153": "C154 1.46, C152 1.47, Ti126 1.94"}, "bader_charges_e": {"O118": -1.19, "H124": 0.61, "Ti126": 2.09, "N153": -1.22}, "gap_eV": {"r²SCAN+rVV10": 1.59, "HSE06-D3(BJ)": 2.53}, "dipole_e_Å": 0.78}, {"state": "saddle 1", "is": "a saddle", "energy_eV": -0.01, "lengths_Å": {"H124–N153": 1.45, "Ti126–O118": 3.62, "O118–H124": 1.1, "Ti126–N153": 2.0}, "angles_deg": {"O118–H124–N153": 173, "Ti126–N153–H124": 102, "H124–O118–Ti126": 29, "N153–Ti126–O118": 43}, "imaginary_wavenumber_per_cm": 191, "bonded_neighbours_Å": {"O118": "H124 1.10, Ti104 1.78", "H124": "O118 1.10", "Ti126": "O122 1.87, N129 1.87, N141 1.88, N153 2.00", "N153": "C154 1.47, C152 1.47, Ti126 2.00"}, "bader_charges_e": {"O118": -1.15, "H124": 0.58, "Ti126": 2.1, "N153": -1.22}, "gap_eV": {"r²SCAN+rVV10": 1.72, "HSE06-D3(BJ)": 2.67}, "dipole_e_Å": 0.92}, {"state": "intermediate 1", "is": "a minimum", "energy_eV": -0.33, "lengths_Å": {"H124–N153": 1.03, "Ti126–O118": 3.76, "O118–H124": 2.64, "Ti126–N153": 2.17}, "bonded_neighbours_Å": {"O118": "Ti104 1.68", "H124": "N153 1.03", "Ti126": "O122 1.82, N129 1.86, N141 1.86, N153 2.17", "N153": "H124 1.03, C154 1.48, C152 1.49, Ti126 2.17"}, "bader_charges_e": {"O118": -1.04, "H124": 0.44, "Ti126": 2.09, "N153": -1.15}, "gap_eV": {"r²SCAN+rVV10": 2.25, "HSE06-D3(BJ)": 3.24}, "dipole_e_Å": 1.25}, {"state": "saddle 2", "is": "a saddle", "energy_eV": -0.2, "lengths_Å": {"H124–N153": 1.03, "Ti126–O118": 2.75, "O118–H124": 2.24, "Ti126–N153": 2.21}, "angles_deg": {"O118–H124–N153": 113, "Ti126–N153–H124": 97, "H124–O118–Ti126": 60, "N153–Ti126–O118": 68}, "imaginary_wavenumber_per_cm": 51, "bonded_neighbours_Å": {"O118": "Ti104 1.71", "H124": "N153 1.03", "Ti126": "O122 1.85, N129 1.88, N141 1.88, N153 2.21", "N153": "H124 1.03, C154 1.48, C152 1.49, Ti126 2.21"}, "bader_charges_e": {"O118": -1.09, "H124": 0.45, "Ti126": 2.11, "N153": -1.15}, "gap_eV": {"r²SCAN+rVV10": 1.88, "HSE06-D3(BJ)": 2.84}, "dipole_e_Å": 1.11}, {"state": "the path's end", "is": "a minimum", "energy_eV": -0.28, "lengths_Å": {"H124–N153": 1.02, "Ti126–O118": 2.16, "O118–H124": 2.14, "Ti126–N153": 2.3}, "bonded_neighbours_Å": {"O118": "Ti104 1.77, Ti126 2.16", "H124": "N153 1.02", "Ti126": "N129 1.88, N141 1.93, N153 2.30, O122 1.89, O118 2.16", "N153": "H124 1.02, C154 1.48, C152 1.49, Ti126 2.30"}, "bader_charges_e": {"O118": -1.16, "H124": 0.43, "Ti126": 2.14, "N153": -1.12}, "gap_eV": {"r²SCAN+rVV10": 1.41, "HSE06-D3(BJ)": 2.34}, "dipole_e_Å": 0.92}, {"state": "the surface after the step", "is": "a minimum", "lengths_Å": {"Ti126–O118": 1.88}, "bonded_neighbours_Å": {"O118": "Ti104 1.83, Ti126 1.88", "Ti126": "N141 1.86, N129 1.88, O118 1.88, O122 1.91"}, "bader_charges_e": {"O118": -1.18, "Ti126": 2.13}, "gap_eV": {"r²SCAN+rVV10": 1.4, "HSE06-D3(BJ)": 2.34}, "band_edges_from_the_vacuum_eV": {"r²SCAN+rVV10": {"highest_filled": -5.51, "lowest_empty": -4.1}, "HSE06-D3(BJ)": {"highest_filled": -6.12, "lowest_empty": -3.78}}, "dipole_e_Å": 0.57}, {"state": "the leaving gas", "is": "a molecule of C₃H₉N", "lengths_Å": {"H124–N153": 1.01}, "bonded_neighbours_Å": {"H124": "N153 1.01", "N153": "H124 1.01, C154 1.45, C152 1.45"}, "bader_charges_e": {"H124": 0.33, "N153": -1.03}, "homo_lumo_gap_eV": {"r²SCAN+rVV10": 5.15, "HSE06-D3(BJ)": 5.6}}]}, "structures": {"about": "Positions in Å of the reacting groups and the atoms that hold them, with the vacuum along +z. The slab is periodic in its plane, so two bonded atoms may be printed a cell apart. The minima and saddles are r²SCAN+rVV10's.", "the path's start": "Ti104 7.54 1.36 15.50; O118 7.63 2.40 16.99; O122 11.14 2.39 17.00; H124 8.20 2.09 17.76; Ti126 10.80 2.04 18.86; N129 11.06 3.63 19.82; N141 12.00 0.78 19.54; C151 8.39 1.79 21.62; C152 8.05 2.09 20.17; N153 8.98 1.48 19.21; C154 8.70 0.06 19.00; H155 7.66 2.25 22.29; H156 8.40 0.72 21.82; H157 9.38 2.20 21.86; H158 8.05 3.17 20.01; H159 7.03 1.74 19.94; H160 9.42 -0.37 18.29; H161 8.75 -0.51 19.93; H162 7.70 -0.08 18.56", "saddle 1": "Ti104 7.54 1.35 15.52; O118 7.66 2.37 16.97; O122 11.15 2.40 17.01; H124 8.24 2.03 17.84; Ti126 10.77 2.11 18.82; N129 10.99 3.69 19.79; N141 11.98 0.86 19.52; C151 8.26 2.13 21.47; C152 7.92 2.27 20.00; N153 8.85 1.59 19.08; C154 8.66 0.13 19.07; H155 7.51 2.64 22.08; H156 8.29 1.09 21.79; H157 9.23 2.59 21.68; H158 7.89 3.32 19.72; H159 6.91 1.87 19.81; H160 9.33 -0.34 18.36; H161 8.84 -0.31 20.06; H162 7.64 -0.11 18.76", "saddle 2": "Ti104 7.60 1.35 15.56; O118 7.97 2.27 16.96; O122 11.00 2.34 16.95; H124 8.26 0.22 17.81; Ti126 10.18 1.73 18.49; N129 9.96 3.13 19.71; N141 11.60 0.77 19.27; C151 7.66 0.78 21.05; C152 7.40 0.65 19.56; N153 8.60 0.22 18.78; C154 8.94 -1.20 19.02; H155 6.74 1.10 21.54; H156 7.96 -0.16 21.50; H157 8.42 1.53 21.25; H158 7.09 1.61 19.14; H159 6.60 -0.06 19.37; H160 9.79 -1.47 18.41; H161 9.19 -1.37 20.07; H162 8.09 -1.83 18.75", "the path's end": "Ti104 7.63 1.36 15.56; O118 8.12 2.24 17.02; O122 10.92 2.38 16.91; H124 7.83 0.33 17.94; Ti126 9.78 1.88 18.34; N129 9.71 3.32 19.54; N141 11.15 0.85 19.22; C151 7.27 1.16 21.12; C152 6.99 0.92 19.65; N153 8.15 0.36 18.91; C154 8.36 -1.07 19.21; H155 6.38 1.55 21.60; H156 7.55 0.24 21.65; H157 8.07 1.89 21.25; H158 6.73 1.86 19.16; H159 6.14 0.24 19.53; H160 9.22 -1.44 18.64; H161 8.55 -1.23 20.27; H162 7.47 -1.65 18.92"}, "notes_on_the_results": {"doubts": ["The prepared surface is metastable. In r²SCAN+rVV10 the step before also gave a product 0.57 eV lower, in which a further proton or ligand had moved.", "The step draws O122 and O118, which are to hold Ti126, from 4.2 to 3.1 Å apart. Its energies include any strain of that, and may be far lower at a closer pair.", "The barrier counts from intermediate 1, in which a bond has already changed, and which lies 0.33 eV below the surface from which the reaction energy counts."]}, "run_times": ["search for the lowest product with the learned potential PET-MAD and D3(BJ), 2 runs (162 to 175 atoms): 1,095 to 1,167 s each on 16 vCPUs (AMD EPYC, Intel Xeon).", "first guesses at the step's saddles with the learned potential PET-MAD and D3(BJ), 2 runs (162 to 175 atoms): 717 to 1,015 s each on 16 vCPUs (AMD EPYC, Intel Xeon).", "relaxations with a learned potential, and not DFT, 2 runs (149 to 162 atoms): 33 to 80 s each on one shared H100.", "checks of the proposed structures with the learned potential PET-MAD and D3(BJ), 3 runs (162 to 175 atoms): 117 to 603 s each on 8 vCPUs (AMD EPYC).", "r²SCAN+rVV10 relaxation in our DFT code, with the learned potential PET-MAD choosing the steps, 11 runs (126 to 162 atoms): 88 to 1,269 s each on 16 vCPUs (AMD EPYC, Intel Xeon).", "r²SCAN+rVV10 single point in our DFT code, with a search for lower electronic states, 16 runs (126 to 162 atoms): 220 to 2,136 s each on 16 vCPUs (AMD EPYC, AMD EPYC 9755, Intel Xeon, Intel Xeon 6975P-C).", "r²SCAN+rVV10 relaxation of a molecule in our DFT code, with the learned potential PET-MAD choosing the steps (49 atoms): 85 s on 16 vCPUs (AMD EPYC).", "r²SCAN+rVV10 single point of a molecule in our DFT code, with a search for lower electronic states (49 atoms): 47 s on 16 vCPUs (AMD EPYC).", "search for the step's paths with the learned potential PET-MAD and D3(BJ) (162 atoms): 5,899 s on 16 vCPUs (Intel Xeon).", "searches for saddles and their ends with a learned potential, and not DFT, 3 runs (162 atoms): 17 to 404 s each on one shared H100.", "turning groups about their bonds, with no energies: 3 s on 4 vCPUs (AMD EPYC).", "r²SCAN+rVV10 search for saddles and their ends in our DFT code, with the learned potential PET-MAD choosing the steps (162 atoms): 6,705 s on 16 vCPUs (AMD EPYC).", "r²SCAN+rVV10 relaxation of a molecule in our DFT code, with the learned potential PET-MAD choosing the steps, 2 runs (13 atoms): 18 to 39 s each on 8 vCPUs (AMD EPYC, Intel Xeon).", "r²SCAN+rVV10 single point of a molecule in our DFT code, with a search for lower electronic states, 2 runs (13 atoms): 27 to 49 s each on 8 vCPUs (AMD EPYC, Intel Xeon).", "rev-vdW-DF2 single point of a molecule in our DFT code, with a search for lower electronic states (13 atoms): 37 s on 8 vCPUs (Intel Xeon).", "RPBE single point of a molecule in our DFT code, with a search for lower electronic states (13 atoms): 17 s on 8 vCPUs (Intel Xeon).", "HSE06-D3(BJ) single point of a molecule in our DFT code, with a search for lower electronic states (13 atoms): 38 s on 8 vCPUs (Intel Xeon).", "rev-vdW-DF2 single point in our DFT code, with a search for lower electronic states (162 atoms): 561 s on 16 vCPUs (Intel Xeon).", "RPBE single point in our DFT code, with a search for lower electronic states (162 atoms): 296 s on 16 vCPUs (AMD EPYC).", "HSE06-D3(BJ) single point in our DFT code, with a search for lower electronic states (162 atoms): 41 s on one H100.", "rev-vdW-DF2 single points on 6 structures in our DFT code, with a search for lower electronic states (162 atoms): 1,234 s on 16 vCPUs (AMD EPYC).", "RPBE single points on 6 structures in our DFT code, with a search for lower electronic states (162 atoms): 834 s on 16 vCPUs (AMD EPYC).", "HSE06-D3(BJ) single points on 6 structures in our DFT code, with a search for lower electronic states (162 atoms): 242 s on one H100.", "r²SCAN+rVV10 force constants by finite differences in our DFT code, 7 runs (149 to 162 atoms): 1,167 to 4,238 s each on 16 vCPUs (AMD EPYC, Intel Xeon).", "r²SCAN+rVV10 force constants by finite differences in our DFT code (13 atoms): 409 s on 8 vCPUs (Intel Xeon)."]}